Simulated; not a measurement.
{"formula": "La2Sn2O7", "space_group": "Fd-3m", "property": "Seebeck coefficient against doping and temperature", "of": {"carriers": "holes"}, "method": {"name": "Boltzmann equation at a constant relaxation time, on HSE06's bands with spin–orbit coupling, as our own script fitted them to its levels and r²SCAN's", "program": "The DFT code and BoltzTraP2 26.3.1", "known_error": "In our only tests with gaps over 1 eV in r²SCAN, on three oxides and TiCoSb, whose gaps reach 2.2 eV, it fell short of all 14 measured coefficients, typically by a third."}, "notes": ["BoltzTraP2 interpolated the bands from 38 k-points that symmetry leaves distinct, and misses further points near the edges by about 5 meV.", "Each mass is that of one parabolic band with as many holes and the same conductivity or Seebeck coefficient.", "While one sign of carrier conducts, the coefficient depends on how the relaxation time changes with energy, and not on its length. The second set of values has scattering in proportion to the density of states, which in doped crystals missed measurements by more, nearly always falling short, and sometimes had the wrong sign.", "Doping only moves the Fermi level in the static crystal's bands, which is crude at 10²¹ per cm³. Phonon drag and polarons are left out, and whether the crystal can be so doped or so heated isn't calculated.", "The remaining notes are on the crystal's structure and ground state.", "The gap in r²SCAN is typically 20 to 30% too narrow, by our tests."], "caution": "Some of these results are doubtful; see the notes after them.", "structure": {"origin_choice": 2, "cell": {"a": 10.728}, "sites": [["La", "16c", 0, 0, 0], ["Sn", "16d", 0.5, 0.5, 0.5], ["O", "8a", 0.125, 0.125, 0.125], ["O", "48f", 0.4201, 0.125, 0.125]], "relaxed_in": "r²SCAN", "starting_structure": "a calculated one from the Materials Project"}, "values": {"net_doping_per_cm3": [1e+18, 1e+19, 1e+20, 1e+21], "seebeck_coefficient_microvolt_per_K": {"300 K": [676, 479, 286, 118], "600 K": [762, 564, 367, 175], "900 K": [799, 601, 402, 206]}, "seebeck_coefficient_with_scattering_by_density_of_states_microvolt_per_K": {"300 K": [572, 377, 204, 76], "600 K": [699, 501, 307, 133], "900 K": [752, 554, 357, 167]}, "conductivity_over_relaxation_time_1e18_per_ohm_m_s": {"300 K": [0.014, 0.14, 1.4, 14], "600 K": [0.013, 0.13, 1.3, 13], "900 K": [0.011, 0.11, 1.1, 11]}, "fermi_level_below_the_valence_band_top_eV": {"300 K": [-0.12, -0.06, 0.0, 0.1], "600 K": [-0.32, -0.2, -0.08, 0.07], "900 K": [-0.54, -0.36, -0.18, 0.02]}, "conductivity_mass_in_electron_masses": {"300 K": [2.0, 2.0, 2.0, 2.0], "600 K": [2.1, 2.1, 2.1, 2.2], "900 K": [2.5, 2.5, 2.5, 2.6]}, "seebeck_mass_in_electron_masses": {"300 K": [4.1, 4.1, 4.2, 4.4], "600 K": [4.0, 4.0, 4.0, 3.8], "900 K": [3.6, 3.6, 3.5, 3.4]}, "highest_power_factor_over_relaxation_time_1e10_W_per_m_K2_s": {"300 K": 19, "600 K": 39, "900 K": 45}, "doping_at_that_power_factor_per_cm3": {"300 K": 9e+20, "600 K": 1e+21, "900 K": 1e+21}, "seebeck_coefficient_at_that_power_factor_microvolt_per_K": {"300 K": 127, "600 K": 175, "900 K": 206}, "gap_of_these_bands_eV": 4.38}, "ground_state": {"method": "r²SCAN", "program": "dft", "energy_above_hull_meV_per_atom": 0, "magnetic_order": "none"}, "notes_on_the_results": {"notes": ["The bands are r²SCAN's, corrected by a fit to HSE06's own levels at 33 k-points. Near the edges the fit misses a point that is left out of it by about 2 meV, on average.", "The bands have a gap of 4.38 eV, against a gap of 3.51 eV in r²SCAN with spin–orbit coupling. HSE06 places f bands only roughly, so these results would be unreliable if the narrow f bands of La lay near a band edge, which this calculation doesn't tell.", "Within 0.3 eV of their top, the valence bands have maxima at Γ (one valley) and at Γ (one valley, shared by 2 bands, 0.03 eV lower).", "The highest power factor is sought among the dopings of 10¹⁷ to 10²¹ per cm³ that give the coefficient the carriers' own sign, and leave the Fermi level within 0.5 eV of the gap. At 600 and 900 K it is still rising at one of those limits."]}, "run_times": {"this_property": ["r²SCAN+SOC single point with band energies, 4 runs (22 atoms, 3×3×3 k-mesh): from 26 s (bands at 3 k-points) to 88 s (bands at 34 k-points) on 16 vCPUs, summing to 3.3 min.", "Gaussian-process model of a hybrid's correction to the bands, 3 runs: 1 to 2 s each on 4 vCPUs (AMD EPYC), summing to 5 s.", "HSE06+SOC single point with band energies, 4 runs (22 atoms, 16 k-points, light settings): from 4.3 min (bands at 6 k-points) to 13 min (bands at 9 k-points) on 32 vCPUs (AMD EPYC), summing to 34 min.", "BoltzTraP2, band interpolation and Boltzmann transport (22 atoms, 17 bands, 38 irreducible k-points): 6 s on 4 vCPUs (AMD EPYC).", "BoltzTraP2, band interpolation and search for valleys (22 atoms, 17 bands, 38 irreducible k-points): 2 s on 4 vCPUs (AMD EPYC).", "Together these used 19 vCPU-hours."]}}